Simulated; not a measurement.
{"series": "Ions by the loss of F from SbFX2, in the gas", "what_changes": "the ligand X", "about": "These values are gathered from the members' own records, and the series may have further members that aren't given here. A pair of members is compared in the methods that have both. The methods disagree on it if two put it in opposite orders, each by more than any stated margin, and it's otherwise too close to tell if one is within that margin. Signs are counted likewise. A percentage is null where the mean size is within the margin. Agreement between methods doesn't show that they're right.", "quantities": [{"quantity": "the threshold at 0 K of dissociative attachment, with the electron on what is lost, in eV", "methods_and_checks": ["A threshold is the least energy that an electron has to bring for the parts at rest, with no barrier or resonance calculated, and a negative one means that the step gives out energy. Single points in PySCF, in a triple-zeta basis with diffuse functions (quadruple zeta for CCSD(T)), on ωB97X-D3(BJ) structures, with a shared spin–orbit shift and, unless the value is vertical, zero-point energy. A member may never have been made. Each ion has the lowest form that any start reached. Other isomers weren't searched for, and may lie lower. Thresholds of attachment aren't checked against measurements."], "members": [{"member": "e⁻ + SbH2F → SbH2 + F⁻ (X = H)", "ωB97M-V": 0.96, "PBE0-D3(BJ)": 0.97, "r²SCAN-D4": 1.0, "B2GP-PLYP-D3(BJ)": 0.94, "CCSD(T)": 1.02}, {"member": "e⁻ + SbFCl2 → SbCl2 + F⁻ (X = Cl)", "ωB97M-V": 1.26, "PBE0-D3(BJ)": 1.26, "r²SCAN-D4": 1.35, "B2GP-PLYP-D3(BJ)": 1.24, "CCSD(T)": 1.35}, {"member": "e⁻ + SbFBr2 → SbBr2 + F⁻ (X = Br)", "ωB97M-V": 1.17, "PBE0-D3(BJ)": 1.17, "r²SCAN-D4": 1.26, "B2GP-PLYP-D3(BJ)": 1.14, "CCSD(T)": 1.25}], "agreement": {"margin": 0.05, "all methods": {"on_each_member's_sign": {"agree": 3, "disagree": 0}, "on_each_pair's_order": {"agree": 3, "disagree": 0}}, "PBE0-D3(BJ) against ωB97M-V": {"on_each_member's_sign": {"agree": 3, "disagree": 0}, "on_each_pair's_order": {"agree": 3, "disagree": 0}, "mean_difference": 0.00333, "mean_absolute_difference_as_percent_of_the_mean_size": 0.3, "mean_absolute_difference_in_changes_between_members_as_percent_of_their_mean_size": 3.3}, "r²SCAN-D4 against ωB97M-V": {"on_each_member's_sign": {"agree": 3, "disagree": 0}, "on_each_pair's_order": {"agree": 3, "disagree": 0}, "mean_difference": 0.0733, "mean_absolute_difference_as_percent_of_the_mean_size": 6.5, "mean_absolute_difference_in_changes_between_members_as_percent_of_their_mean_size": 16.7}, "B2GP-PLYP-D3(BJ) against ωB97M-V": {"on_each_member's_sign": {"agree": 3, "disagree": 0}, "on_each_pair's_order": {"agree": 3, "disagree": 0}, "mean_difference": -0.0233, "mean_absolute_difference_as_percent_of_the_mean_size": 2.1, "mean_absolute_difference_in_changes_between_members_as_percent_of_their_mean_size": 3.3}, "CCSD(T) against ωB97M-V": {"on_each_member's_sign": {"agree": 3, "disagree": 0}, "on_each_pair's_order": {"agree": 3, "disagree": 0}, "mean_difference": 0.0767, "mean_absolute_difference_as_percent_of_the_mean_size": 6.8, "mean_absolute_difference_in_changes_between_members_as_percent_of_their_mean_size": 10.0}}}, {"quantity": "the threshold at 0 K of dissociative ionisation, in eV", "methods_and_checks": ["A threshold is the least energy that an electron has to bring for the parts at rest, with no barrier or resonance calculated, and a negative one means that the step gives out energy. Single points in PySCF, in a triple-zeta basis with diffuse functions (quadruple zeta for CCSD(T)), on ωB97X-D3(BJ) structures, with a shared spin–orbit shift and, unless the value is vertical, zero-point energy. A member may never have been made. Each ion has the lowest form that any start reached. Other isomers weren't searched for, and may lie lower. The check that follows covers only the members that are marked as within it. On 16 measured thresholds of dissociative ionisation (of halomethanes, three hydrides and three carbonyls), ωB97M-V is off by a mean of 0.25 eV (2.1%), which passes the limit of 3% that was set beforehand, as do its trends."], "members": [{"member": "e⁻ + SbH2F → SbH2⁺ + F + 2 e⁻ (X = H)", "ωB97M-V": 12.93, "PBE0-D3(BJ)": 12.92, "r²SCAN-D4": 13.16, "B2GP-PLYP-D3(BJ)": 12.91, "CCSD(T)": 12.96}, {"member": "e⁻ + SbFCl2 → SbCl2⁺ + F + 2 e⁻ (X = Cl)", "ωB97M-V": 12.93, "PBE0-D3(BJ)": 12.81, "r²SCAN-D4": 12.97, "B2GP-PLYP-D3(BJ)": 12.87, "CCSD(T)": 12.97}, {"member": "e⁻ + SbFBr2 → SbBr2⁺ + F + 2 e⁻ (X = Br)", "ωB97M-V": 12.65, "PBE0-D3(BJ)": 12.49, "r²SCAN-D4": 12.64, "B2GP-PLYP-D3(BJ)": 12.55, "CCSD(T)": 12.67}], "agreement": {"margin": 0.05, "all methods": {"on_each_member's_sign": {"agree": 3, "disagree": 0}, "on_each_pair's_order": {"agree": 2, "disagree": 0, "too_close_to_tell": 1}}, "PBE0-D3(BJ) against ωB97M-V": {"on_each_member's_sign": {"agree": 3, "disagree": 0}, "on_each_pair's_order": {"agree": 2, "disagree": 0, "too_close_to_tell": 1}, "mean_difference": -0.0967, "mean_absolute_difference_as_percent_of_the_mean_size": 0.8, "mean_absolute_difference_in_changes_between_members_as_percent_of_their_mean_size": 53.6}, "r²SCAN-D4 against ωB97M-V": {"on_each_member's_sign": {"agree": 3, "disagree": 0}, "on_each_pair's_order": {"agree": 2, "disagree": 0, "too_close_to_tell": 1}, "mean_difference": 0.0867, "mean_absolute_difference_as_percent_of_the_mean_size": 0.7, "mean_absolute_difference_in_changes_between_members_as_percent_of_their_mean_size": 85.7}, "B2GP-PLYP-D3(BJ) against ωB97M-V": {"on_each_member's_sign": {"agree": 3, "disagree": 0}, "on_each_pair's_order": {"agree": 2, "disagree": 0, "too_close_to_tell": 1}, "mean_difference": -0.06, "mean_absolute_difference_as_percent_of_the_mean_size": 0.5, "mean_absolute_difference_in_changes_between_members_as_percent_of_their_mean_size": 28.6}, "CCSD(T) against ωB97M-V": {"on_each_member's_sign": {"agree": 3, "disagree": 0}, "on_each_pair's_order": {"agree": 2, "disagree": 0, "too_close_to_tell": 1}, "mean_difference": 0.03, "mean_absolute_difference_as_percent_of_the_mean_size": 0.2, "mean_absolute_difference_in_changes_between_members_as_percent_of_their_mean_size": 7.1}}}, {"quantity": "the threshold at 0 K of dissociative attachment, with the electron on what remains, in eV", "methods_and_checks": ["A threshold is the least energy that an electron has to bring for the parts at rest, with no barrier or resonance calculated, and a negative one means that the step gives out energy. Single points in PySCF, in a triple-zeta basis with diffuse functions (quadruple zeta for CCSD(T)), on ωB97X-D3(BJ) structures, with a shared spin–orbit shift and, unless the value is vertical, zero-point energy. A member may never have been made. Each ion has the lowest form that any start reached. Other isomers weren't searched for, and may lie lower. Thresholds of attachment aren't checked against measurements."], "members": [{"member": "e⁻ + SbH2F → SbH2⁻ + F (X = H)", "ωB97M-V": 2.98, "PBE0-D3(BJ)": 2.89, "r²SCAN-D4": 3.01, "B2GP-PLYP-D3(BJ)": 3.05, "CCSD(T)": 3.03}, {"member": "e⁻ + SbFCl2 → SbCl2⁻ + F (X = Cl)", "note": "The methods disagree on the spin of SbCl2⁻: the triplet is lower in PBE0-D3(BJ) and r²SCAN-D4, by up to 0.10 eV. The relaxed SbCl2⁻ is taken as the singlet in every method.", "ωB97M-V": 2.71, "PBE0-D3(BJ)": 2.69, "r²SCAN-D4": 2.9, "B2GP-PLYP-D3(BJ)": 2.77, "CCSD(T)": 2.8}, {"member": "e⁻ + SbFBr2 → SbBr2⁻ + F (X = Br)", "note": "The methods disagree on the spin of SbBr2⁻: the singlet is lower in ωB97M-V, by up to 0.03 eV. The relaxed SbBr2⁻ is taken as the triplet in every method.", "ωB97M-V": 2.55, "PBE0-D3(BJ)": 2.42, "r²SCAN-D4": 2.55, "B2GP-PLYP-D3(BJ)": 2.54, "CCSD(T)": 2.6}], "agreement": {"margin": 0.05, "all methods": {"on_each_member's_sign": {"agree": 3, "disagree": 0}, "on_each_pair's_order": {"agree": 3, "disagree": 0}}, "PBE0-D3(BJ) against ωB97M-V": {"on_each_member's_sign": {"agree": 3, "disagree": 0}, "on_each_pair's_order": {"agree": 3, "disagree": 0}, "mean_difference": -0.08, "mean_absolute_difference_as_percent_of_the_mean_size": 2.9, "mean_absolute_difference_in_changes_between_members_as_percent_of_their_mean_size": 25.6}, "r²SCAN-D4 against ωB97M-V": {"on_each_member's_sign": {"agree": 3, "disagree": 0}, "on_each_pair's_order": {"agree": 3, "disagree": 0}, "mean_difference": 0.0733, "mean_absolute_difference_as_percent_of_the_mean_size": 2.7, "mean_absolute_difference_in_changes_between_members_as_percent_of_their_mean_size": 44.2}, "B2GP-PLYP-D3(BJ) against ωB97M-V": {"on_each_member's_sign": {"agree": 3, "disagree": 0}, "on_each_pair's_order": {"agree": 3, "disagree": 0}, "mean_difference": 0.04, "mean_absolute_difference_as_percent_of_the_mean_size": 1.7, "mean_absolute_difference_in_changes_between_members_as_percent_of_their_mean_size": 18.6}, "CCSD(T) against ωB97M-V": {"on_each_member's_sign": {"agree": 3, "disagree": 0}, "on_each_pair's_order": {"agree": 3, "disagree": 0}, "mean_difference": 0.0633, "mean_absolute_difference_as_percent_of_the_mean_size": 2.3, "mean_absolute_difference_in_changes_between_members_as_percent_of_their_mean_size": 9.3}}}]}